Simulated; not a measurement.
{"step": "IrCp(CO)* → Ir(Cp)* + CO*", "abbreviations": {"Cp": "cyclopentadienyl, C5H5"}, "face": "IrAl(110)", "about": "Part of a network of reactions for the thermal atomic layer deposition of IrAl on itself. The slab was cut from the crystal at rev-vdW-DF2's lattice (a = 3.006 Å), and is 6.5 Å thick, with its lowest 50% of atoms held and Al and Ir outermost. In rev-vdW-DF2 it had the lowest surface energy, by only 1 to 3%, of 8 endings of 5 low-index faces that aren't polar, each in its smallest cell, at chemical potentials midway between those of the film's equilibria with its two neighbouring solids. In rev-vdW-DF2's tests of this slab with Cl, CO and an adatom, a finer k-mesh than the energies' moved an energy of adsorption by up to 0.04 eV (2.2%), a wider cell (where the site was the same) by 0.02 eV (1.0%), and more held layers by 0.08 eV (4.1%), where the percentages are of those energies' mean size.", "method": "Plane-wave PAW DFT in our DFT code. rev-vdW-DF2 made the structures and vibrations, from starts that learned potentials proposed, and r²SCAN+rVV10, optB88-vdW and RPBE are single points on those structures. optB88-vdW is close kin to rev-vdW-DF2, so their agreement shows little, and RPBE has no dispersion, so it binds large fragments too weakly. A star marks what is adsorbed. Each fragment is alone in its cell on a clean face, where a film that grows is crowded and rough. Energies are electronic, with no zero-point energy unless they say so. The slab is Al32Ir32, with its lowest 32 atoms held, in a cell of 1.02 nm² by 25 Å, with a dipole correction. Its k-mesh is 2×2 shifted for structures and 3×3 for energies, which are extrapolated from a Gaussian smearing of 0.2 eV. Each energy had a search for lower electronic states. rev-vdW-DF2's also tested for a magnet, and the other methods have spin only where it found one. Wavenumbers are with the slab held still, so by the reduced mass the stretch of a bond to one of its atoms is too low, by up to about half where that atom is much the lighter. Reactants and products are each at their lowest found, and apart, from runs that aren't among those timed here. Atoms count as bonded within 1.22 times the sum of their covalent radii plus 0.1 Å, and hollows of different stacking aren't told apart.", "search": "The learned potential PET-MAD began 18 scans and 40 guesses with the bonds half made, and refined the lowest, which it also tried at 24 other places. Another learned potential climbed from 32 copies of the lowest tops. DFT tried 2 of the lowest paths, and a lower one may exist. Moves between sites and conformers are taken to be faster than the step. One calculator jumped between all these structures, which is the likely cause of any warning on its trajectory's energy.", "known_errors": ["Against 15 barriers of small molecules on Ru, Rh, Ir and NiAl, derived from measurements (three are those of functionals that match molecular beams, one of them RPBE), the mean absolute error was 0.41 eV (46% of the mean size) in rev-vdW-DF2, 0.50 (55%) in r²SCAN+rVV10, 0.35 (39%) in optB88-vdW and 0.16 (18%) in RPBE. On average rev-vdW-DF2 put the 7 from the gas 0.56 eV (77%) too low, the 5 splittings on the surface 0.29 eV (31%) too low and the 3 recombinations 0.28 eV (22%) too high. In rev-vdW-DF2, 29 differences between them of over 0.2 eV (0.87 on average) were 58% off, and 86% had the right sign. So rev-vdW-DF2 missed our pass mark (0.2 eV and 25%, with differences under 50% off and 85% right in sign). RPBE met it. Trends between faces are barely tested. No measured case had a halogen, a precursor or a large ligand, or was on Mo or a silicide.", "In all 26 whole reactions that were checked against tabulated enthalpies (of metal halides, carbonyls and RuO₄), all four methods put the way from the gaseous precursor to the film too far uphill, by a mean 1.6 to 1.9 eV a molecule (47% to 57% of the mean size). Their spread doesn't show this error, and how it's shared among the steps is unknown.", "A random 162 steps were searched again on PET-MAD alone, about three times as hard and from another seed. In rev-vdW-DF2 its top was over 0.1 eV lower (about 14% of a typical barrier) in 24, and that much higher in 11. Only 10 of the lower ones were converged saddles that lead to the products, and those were at most 0.5 eV lower.", "As a test of the program alone, VASP made r²SCAN+rVV10 single points on the same structures for 1099 steps of smaller fragments without spin. Its barriers differed from our DFT code's by a mean 0.004 eV (0.6% of their mean size), and by at most 0.03."], "outcome": "The top is a saddle that was converged on DFT's forces, with a negative curvature along its mode. DFT relaxations from its two sides gave the structures before and after it. Those could stop at 0.05 eV/Å, so either may be a shelf and no true minimum.", "top_above_the_reactants_eV": {"rev-vdW-DF2": 0.12, "r²SCAN+rVV10": 0.07, "optB88-vdW": 0.12, "RPBE": 0.08, "range": "0.05 eV, of values near zero (0.05 eV without RPBE)"}, "reaction_energy_eV": {"rev-vdW-DF2": -0.34, "r²SCAN+rVV10": -0.4, "optB88-vdW": -0.34, "RPBE": -0.52, "range": "0.18 eV, 45% of their mean size (0.06 eV without RPBE)", "signs": "agree"}, "rates": {"about": "By transition-state theory, at kT/h over the highest in free energy of the top and the two sides, with no tunnelling, diffusion or count of equivalent paths. Where two fragments meet, a constant is per site, and is to be multiplied by both coverages. The adsorbate's atoms vibrate harmonically on a rigid slab, with imaginary modes and those under 50 cm⁻¹ raised to that, which understates the entropy of what is loosely bound.", "°C": [200, 300, 400], "forward": {"rev-vdW-DF2_zero_point_change_to_the_top_eV": 0.0, "rev-vdW-DF2_prefactor_over_the_top_at_300_°C_per_s": "3.1e+12", "log10_rate_constant_per_s": {"rev-vdW-DF2": [11.3, 11.5, 11.7], "r²SCAN+rVV10": [11.7, 11.9, 12.0], "optB88-vdW": [11.2, 11.5, 11.6], "RPBE": [11.7, 11.9, 12.0], "range": [0.5, 0.4, 0.4], "range_without_RPBE": [0.5, 0.4, 0.4]}}, "backward": {"rev-vdW-DF2_zero_point_change_to_the_top_eV": 0.0, "rev-vdW-DF2_prefactor_over_the_top_at_300_°C_per_s": "6.1e+11", "log10_rate_constant_per_s": {"rev-vdW-DF2": [7.0, 7.8, 8.4], "r²SCAN+rVV10": [6.8, 7.7, 8.3], "optB88-vdW": [6.9, 7.8, 8.4], "RPBE": [5.5, 6.6, 7.4], "range": [1.5, 1.2, 1.0], "range_without_RPBE": [0.2, 0.1, 0.1]}}}, "in_rev-vdW-DF2": {"apart": {"IrCp(CO)*": "Ir to 2 Al and 2 Ir; C to 1 Ir", "Ir(Cp)*": "Ir to 2 Al and 2 Ir", "CO*": "C to 1 Ir"}, "along_the_path": {"before": {"eV_against_the_top_on_the_structures_mesh": -0.14, "parting_Ir1–C12_Å": 2.08, "bonded": "Ir to 2 Al and 2 Ir; C to 1 Ir"}, "top": {"eV_against_the_top_on_the_structures_mesh": 0.0, "parting_Ir1–C12_Å": 2.65, "bonded": "Ir to 2 Al and 2 Ir; C to 1 Ir"}, "after": {"eV_against_the_top_on_the_structures_mesh": -0.01, "parting_Ir1–C12_Å": 2.93, "bonded": "Ir to 2 Al and 2 Ir; C to 1 Ir"}}, "at_the_top": {"bonds_to_the_slab_Å": {"Ir1–Al(s)": [2.46, 2.46], "Ir1–Ir(s)": [2.81, 2.86], "C12–Ir(s)": [1.88]}, "own_bonds_Å": {"Ir1–C2": 2.24, "Ir1–C4": 2.21, "C2–C4": 1.44, "Ir1–C6": 2.25, "C4–C6": 1.44, "Ir1–C8": 2.26, "C6–C8": 1.43, "Ir1–C10": 2.25, "C2–C10": 1.43, "C8–C10": 1.44, "C12–O13": 1.17}, "bader_charge_e": -0.93, "bader_charges_e": {"Ir1": -0.66, "C2": -0.07, "C4": -0.09, "C6": -0.07, "C8": -0.08, "C10": -0.08, "C12": 0.86, "O13": -1.13}, "work_function_eV": {"clean": 5.22, "with_it": 4.4}, "d_band_centre_of_the_bonded_atoms_when_clean_eV": -1.69, "largest_move_of_a_slab_atom_Å": 0.23, "wavenumbers_cm-1": "65i 44 52 64 79 107 117 158 285 293 331 353 455 489 539 551 797 799 804 805 832 883 885 978 992 1036 1040 1095 1241 1322 1329 1389 1402 1911 3140 3142 3153 3154 3164", "structure_Å": "Ir1 0.00 0.00 1.77; C2 1.42 0.39 3.46; H3 2.30 1.02 3.36; C4 1.36 -1.02 3.19; H5 2.18 -1.64 2.86; C6 0.02 -1.48 3.48; H7 -0.33 -2.50 3.37; C8 -0.75 -0.34 3.87; H9 -1.80 -0.35 4.14; C10 0.11 0.82 3.87; H11 -0.18 1.83 4.13; C12 -2.15 1.55 1.81; O13 -2.56 1.86 2.86; Al(s) 0.89 1.44 -0.01; Al(s) -1.06 -1.32 -0.02; Ir(s) 1.61 -1.14 -0.23; Ir(s) -1.82 1.29 -0.02"}}, "run_times": ["a search for a fragment's poses with the learned potential PET-MAD (77 atoms): 595 s on 16 vCPUs (AMD EPYC).", "a search for a step's saddles with the learned potential PET-MAD (77 atoms): 523 s on 16 vCPUs (AMD EPYC).", "rev-vdW-DF2 search for a saddle and its ends in our DFT code, with the learned potential PET-MAD choosing the steps (77 atoms): 507 s on 16 vCPUs (Intel Xeon).", "rev-vdW-DF2 relaxation of a slab in our DFT code (64 atoms): 18 s on 16 vCPUs (AMD EPYC).", "rev-vdW-DF2 single point on a slab in our DFT code, with a search for lower electronic states, 3 runs (64 to 77 atoms): 13 to 216 s each on 16 vCPUs (AMD EPYC).", "r²SCAN+rVV10 single point on a slab in our DFT code, with a search for lower electronic states, 2 runs (64 to 77 atoms): 79 to 96 s each on 16 vCPUs (AMD EPYC).", "optB88-vdW single point on a slab in our DFT code, with a search for lower electronic states, 2 runs (64 to 77 atoms): 30 to 57 s each on 16 vCPUs (AMD EPYC, Intel Xeon).", "RPBE single point on a slab in our DFT code, with a search for lower electronic states, 2 runs (64 to 77 atoms): 19 to 36 s each on 16 vCPUs (AMD EPYC).", "searches for saddles and their ends with a learned potential, and not DFT (77 atoms): 17 s on one shared H100.", "rev-vdW-DF2 force constants of an adsorbate by finite differences in our DFT code, 3 runs (77 atoms): 311 to 401 s each on 16 vCPUs (AMD EPYC, Intel Xeon)."]}